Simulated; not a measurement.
{"formula": "CsCu3Zn2V2O10Cl", "space_group": "C2", "property": "magnetic ground state among collinear orders", "method": {"name": "r²SCAN", "program": "dft", "known_error": "On insulators without a U in our tests, it told rightly whether a magnet has a net moment or is an antiferromagnet in 124 of 135, missed measured ordered moments by 0.4 μB on average, and gave an order to 9 of 22 that really have none. Its competing phases and elements may have used any of our builds. Put on one zero, their energies agreed within 0.13 meV per atom in nine of ten, but about one magnetic run in fifty ended in another state."}, "notes": ["The moments are spins alone, and a site's is that within a sphere whose radius is about 0.4 of its atom's shortest bond.", "A label such as Cu1 counts that element's sites, in the structure's order."], "caution": "Some of these results are doubtful; see the notes after them.", "values": {"magnetic_order": "antiferromagnetic", "kind_of_order_is_decided_in_this_method": false, "net_moment_μB_per_formula_unit": 0.0, "site_moments_μB": {"Cu1": [0.61, -0.61], "Cu2": [0.6, -0.6], "O2": [0.07, -0.07], "O5": [0.05, -0.05], "O4": [0.06, -0.06], "O1": [0.05, -0.05]}, "list_of_orders": [{"order": "the ground state's order (spins opposed in 2/3 of the Cu–Cu pairs at 3.17 Å, 1/3 at 5.49 Å and none at 8.48 Å)", "energy_meV_per_magnetic_atom": -13.7}, {"order": "spins opposed in 2/3 of the Cu–Cu pairs at 3.17 Å, 2/3 at 5.49 Å and none at 8.48 Å", "energy_meV_per_magnetic_atom": -13.0}, {"order": "spins opposed in 1/3 of the Cu–Cu pairs at 3.17 Å, 2/3 at 5.49 Å and all at 8.48 Å", "energy_meV_per_magnetic_atom": -9.6}, {"order": "spins opposed in none of the Cu–Cu pairs at 3.17 Å, none at 5.49 Å and all at 8.48 Å", "energy_meV_per_magnetic_atom": -0.4}, {"order": "parallel spins", "energy_meV_per_magnetic_atom": 0}]}, "structure": {"cell": {"a": 10.93, "b": 6.388, "c": 8.469, "beta": 90.07}, "sites": [["Cs", "2a", 0, 0, 0], ["Cu", "2b", 0, 0.5291, 0.5], ["Cu", "4c", 0.2463, 0.7613, 0.4999], ["Zn", "4c", 0.1671, 0.5068, 0.2255], ["V", "4c", 0.1683, 0.5073, 0.801], ["O", "4c", 0.0175, 0.5093, 0.7388], ["O", "4c", 0.1675, 0.5073, 0.464], ["O", "4c", 0.1711, 0.507, 0.9981], ["O", "4c", 0.2425, 0.2835, 0.7354], ["O", "4c", 0.2429, 0.7306, 0.7353], ["Cl", "2b", 0, 0.9559, 0.5]], "relaxed_in": "r²SCAN", "starting_structure": "a calculated one from the Open Quantum Materials Database"}, "ground_state": {"method": "r²SCAN", "program": "dft", "energy_above_hull_meV_per_atom": 17}, "notes_on_the_results": {"notes": ["By their coarse meshes of k-points, the list's energies can be several meV off.", "The crystal's relaxation began in space group P-3m1 with 19 atoms in the primitive cell, and didn't keep that symmetry.", "The magnetic order is undecided, since the lowest states are too close to rank with confidence. One of them has a net moment of 1.0 μB per formula unit, and the values are for another. Spins are parallel out to 3.07 Å, and opposed in all of the Cu2–Cu2 pairs at 3.19 Å and in all of the Cu1–Cu2 pairs at 3.26 Å. The spins form (010) layers 1.5 to 1.7 Å apart, two up and two down.", "This is the lowest state found from six collinear starts. The list's distances and energies, per Cu, are from rougher runs with fewer k-points, on the structure relaxed from parallel spins. With the two compared states relaxed and with the full k-points, this state lies 24 meV per Cu below parallel spins. The list leaves out the state without moments, which lies at +198.", "Without a U, the gap in r²SCAN of a compound with moments on an open d shell can be several times too narrow."]}}